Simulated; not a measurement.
{"film": "amorphous InGaZnO₄ of low density (5.53 g/cm³)", "defect": "one added H", "method": "Plane-wave PAW DFT in VASP 6.6.1, with the potentials In_d, Ga_d_GW, Zn, O and H, at 450 eV, in a periodic amorphous cell of about 72 metal atoms, made self-consistent at the one k-point (¼, ¼, ¼). Each run begins with a rough one in PBEsol, which in a charged cell gives a BRMIX warning, as it starts from neutral atoms. Every run is a single point at a structure that r²SCAN relaxed in our DFT code, in a cell that a learned potential had quenched. A defect's structure is a minimum from a search about one site. It needn't be the lowest there, nor its charge the stable one. The cell has one defect for about 100 O, and a uniform background cancels any charge. Its O are matched to the perfect film's by the least movement, which also names any vacant site, and a distance from the defect is from the nearest of that site and its H. r²SCAN and LAK are meta-GGAs, and HSE06 is a screened hybrid. A shift is a core electron's binding energy, as XPS sees it, less its element's mean in the perfect cell. An initial-state shift has no hole, and is that of the depth of r²SCAN's 1s level, for the metals too. A shift with the hole comes from the cost in total energy of taking an electron from one atom's O 1s, In 3d, Ga 2p or Zn 2p shell and out of the cell, while the valence electrons relax, without spin, and the atoms and the other core electrons are held. That cost less the 1s level's depth is set against its mean over eight O, or two atoms of that metal, drawn at random from the perfect cell, and the difference is added to the initial-state shift. A defect's cell is aligned with the perfect one on the levels of the half of the atoms that lie furthest from the defect. The atoms described are any hydroxyl's O, the nearest metal to any H on metal and, where electrons are trapped, the nearby metal or pair of metals whose spheres gain most s electrons in r²SCAN. Beside an H, those must also match the metals that hold the electrons in our DFT code. If that leaves no O or no metal, the most changed one is added, which is that within 4 Å whose 1s level the defect moves most, up or down. In, Ga and Zn count as bonded to O within 2.65, 2.35 and 2.5 Å, and to H within 2.45, 2.2 and 2.25, and H to O within 1.3.", "film's_making": "The film is modelled by 8 cubic, periodic and stoichiometric cells of 168 atoms, with no surface and no hydrogen of their own. A learned potential cooled each from a melt, at 10 K/ps from 1,900 to 700 K, in a swollen box that it then released, which left it less dense, with wider voids. r²SCAN relaxed the cells to zero pressure, though a cube keeps a shear stress of about 1 GPa, and aged them: it put a vacancy (neutral, and +2) or a proton at each O, or a hydride beside each metal atom, relaxed, undid that and relaxed again, and kept any form that was over 0.04 eV lower with no O–O or metal–metal bond. A wider search can still find lower ones. A sputtered or ALD film isn't made so, and its structure may differ.", "known_errors": "An initial-state shift can have the wrong sign beside a defect: in our first 450 or so defects, r²SCAN's hole added 0.4 to 1.0 eV at a hydroxyl, and took 0.3 to 1.0 eV from a metal with trapped electrons, 0.2 ± 0.1 from a hydride's metal and 0.1 ± 0.2 from an O beside a vacancy. Beside a charged defect that was alone, with no free carriers, the shifts would be roughly 0.2 eV higher for each positive charge and lower for each negative one, which can be 100% of them, and that isn't added. The few drawn atoms leave the zero of the shifts with a hole unsure by about 0.04 eV, or 8% of a shift of 0.5 eV. In five defects' cells, a cutoff of 600 eV or four k-points moved r²SCAN's shifts by at most 0.01 eV, or 2% of their mean size. Between gases, such shifts were within about 5% of those of PySCF with all electrons, though each metal had only two or three gases. No larger cell was tried, and no second code has repeated a film.", "lab_check": "Against hydroxyls' measured O 1s shifts in eight crystalline hydroxides and oxyhydroxides, r²SCAN's were 14% (0.16 eV) off on average, mostly too small, which passes our bar of 25%. LAK's and HSE06's were 12% off. In amorphous InGaZnO₄, ZnGa₂O₄ and ZnAl₂O₄, seven separations of O 1s from a metal's line, less the same in that metal's own oxide, were 92% (0.23 eV) off in r²SCAN, which misses that bar, though the sources themselves scatter by 0.1 to 0.3 eV. The shifts of metal–metal bonds in GaSe and InSe had the right sign and were 33% too small, but are too few for a test. No shift at a vacancy or a hydride was checked.", "series": "XPS shifts: added H atoms in amorphous InGaZnO₄ of low density (5.53 g/cm³)", "cell": {"name": "cell 6, site 156", "atoms_with_no_defect": "In24 Ga24 Zn24 O96", "side_Å": 13.27, "film's_density_g/cm³": 5.53}, "charge": "−1", "hydrogen_is": "H on metal", "atoms_within_4_Å_of_the_defect_or_described_below,_by_their_numbers_in_this_cell,_xyz_in_Å": "H 168: 0.00 0.00 0.00; Zn 61: 0.51 -1.27 1.02; In 23: 0.22 1.68 0.83; O 73: 1.33 -1.95 -0.71; O 156: -0.71 0.36 2.42; O 95: -1.21 -0.79 -2.21; O 113: 2.39 1.20 0.22; O 85: -0.21 2.58 -1.16; Zn 53: 2.63 -0.31 -1.09; In 10: -0.30 1.06 -2.65; O 133: -1.05 -2.41 1.54; O 143: 1.65 0.30 -2.73; O 131: -1.76 2.55 1.23; In 3: -0.24 -2.64 -2.10; Zn 58: -2.13 2.62 -0.62; Ga 25: -3.00 -0.47 -1.89; Ga 47: -2.53 -2.51 0.46; O 94: 1.09 -1.97 2.83; O 134: -2.84 1.34 -1.90; O 101: 1.19 2.26 2.64; O 163: -3.51 -1.09 -0.20; In 5: -2.78 1.13 2.45; In 22: -1.17 -1.43 3.50; Zn 56: 3.03 1.47 2.11", "about_this_form": ["This form came from a search for H on metal, which usually isn't the lowest at this charge: in r²SCAN a hydroxyl beside a metal–metal bond is often lower."], "atoms": [{"line": "O 1s of atom 156", "is": "the most changed O within 4 Å", "neighbours_(and_how_many_O_each_metal_has)": "In at 2.15 Å (6 O), In at 2.18 Å (5 O), In at 2.21 Å (5 O), In at 2.26 Å (5 O), Zn at 2.47 Å (4 O)", "from_the_defect_Å": 2.55, "in_the_perfect_film": "Zn at 1.98 Å (4 O), In at 2.15 Å (6 O), In at 2.40 Å (6 O), In at 2.40 Å (5 O)", "moved_from_there_Å": 0.71, "initial-state_shift_in_r²SCAN_eV": -0.77, "of_which_the_change_from_the_perfect_film_eV": -0.52, "shift_with_the_hole_eV": {"r²SCAN": -1.1, "LAK": -1.12, "HSE06": -1.09}}, {"line": "Zn 2p of atom 61", "is": "the nearest metal to an H on metal", "neighbours": "O at 2.01, 2.02, 2.03 and 2.47 Å; H at 1.71 Å; nearest metal Zn at 2.81 Å", "from_the_defect_Å": 1.71, "in_the_perfect_film": "O at 1.94, 1.98, 2.05 and 2.07 Å; nearest metal Zn at 2.83 Å", "moved_from_there_Å": 0.05, "initial-state_shift_in_r²SCAN_eV": 0.79, "of_which_the_change_from_the_perfect_film_eV": 0.26, "shift_with_the_hole_eV": {"r²SCAN": 0.53, "LAK": 0.56, "HSE06": 0.51}}], "other_atoms_within_4_Å": {"columns": "the atom (and its neighbours), its distance from the defect in Å, its initial-state shift in r²SCAN, and the change in that from the perfect film, in eV", "rows": ["In 23 (5 O and 1 H, was 6 O) 1.89 0.17 0.04", "O 73 (InGaZn2) 2.46 0.29 -0.29", "O 95 (In2Ga) 2.64 0.11 -0.17", "O 113 (In2Zn2) 2.68 0.03 -0.34", "O 85 (In3Zn) 2.84 0.13 -0.12", "Zn 53 (4 O, was 5 O) 2.86 -0.15 -0.04", "In 10 (4 O) 2.87 0.14 -0.03", "O 133 (InGaZn2) 3.05 -0.01 0.07", "O 143 (InGaZn) 3.20 -0.13 -0.11", "O 131 (In2Zn) 3.34 -0.45 -0.23", "In 3 (5 O) 3.39 0.09 -0.04", "Zn 58 (4 O) 3.44 -0.14 -0.09", "Ga 25 (4 O) 3.58 0.23 0.02", "Ga 47 (4 O) 3.59 0.24 -0.01", "O 94 (InGaZn2) 3.61 0.01 0.01", "O 134 (InGaZn) 3.67 0.07 0.04", "O 101 (In3Zn) 3.67 -0.02 -0.27", "O 163 (InGa2) 3.68 0.76 0.01", "In 5 (5 O) 3.87 -0.24 -0.32", "In 22 (6 O) 3.96 -0.63 -0.27", "Zn 56 (4 O) 3.97 0.00 -0.22"]}, "initial-state_shifts_in_r²SCAN_of_the_cell's_96_O": {"mean_change_from_the_perfect_film_of_the_12_within_4_Å_eV": -0.16, "greatest_eV": {"here": 0.78, "at_the_same_sites_in_the_perfect_film": 0.86}, "number_over_+0.8_eV": {"here": 0, "at_the_same_sites_in_the_perfect_film": 1}}, "rough_addition_to_the_shifts_beside_the_defect_if_it_were_alone,_with_no_background_or_free_carriers,_as_a_point_charge_in_the_film's_calculated_static_permittivity_eV": -0.23, "mean_seconds_for_one_hole_on_16_vCPUs,_with_the_last_two_starting_from_r²SCAN's_orbitals": {"the start in PBEsol": 258, "r²SCAN": 460, "LAK": 552, "HSE06": 2741}, "run_times": ["r²SCAN ground state, with core levels and field gradients, in VASP, 2 runs (168 to 169 atoms): 640 to 847 s each on 16 vCPUs (Intel Xeon).", "single points with a core hole in r²SCAN, then LAK, then HSE06, in VASP, 2 runs (169 atoms): 3,832 to 4,194 s each on 16 vCPUs (Intel Xeon).", "LAK ground state, with core levels and field gradients, in VASP (169 atoms): 1,157 s on 16 vCPUs (AMD EPYC).", "HSE06 ground state, with core levels and field gradients, in VASP (169 atoms): 4,018 s on 16 vCPUs (AMD EPYC)."]}